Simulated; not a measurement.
{"formula": "AgHg2InS4", "space_group": "Cm", "property": "dielectric response", "method": {"name": "r²SCAN perturbation theory for the field, and r²SCAN+rVV10 finite displacements for the vibrations, at 0 K", "program": "dft", "known_error": "In our tests against measurements, in r²SCAN, electronic permittivities were typically 5% off (81 crystals)."}, "notes": ["HSE06, or a U, can also open a gap in a crystal that is really a metal, and an insulator's response then doesn't apply to it.", "The remaining notes are on the crystal's structure and ground state.", "The ground state's two gaps alone don't show whether spin–orbit coupling has inverted the bands.", "r²SCAN+rVV10 puts Cu's and Ag's filled d levels too high, so such a compound's gap is typically 0.6 to 1.1 eV too narrow, and can close."], "values": {"static_permittivity": null, "electronic_permittivity": null, "ionic_permittivity": null, "refractive_index": null, "principal_refractive_indices": null, "birefringence": null, "reflectance_below_the_gap": null, "electronic_polarisability_Å3_per_formula_unit": null, "static_permittivity_tensor": null, "electronic_permittivity_tensor": null, "born_charges_e": null, "infrared_active_frequencies_cm-1": null, "permittivity_that_each_adds": null, "other_optical_frequencies_cm-1": null, "highest_polar_longitudinal_frequency_cm-1": null}, "structure": {"cell": {"a": 15.122, "b": 4.122, "c": 7.157, "beta": 116.71}, "sites": [["Ag", "2a", 0, 0, 0], ["Hg", "2a", 0.2372, 0, 0.8821], ["Hg", "2a", 0.75, 0, 0.4318], ["In", "2a", 0.4938, 0, 0.464], ["S", "2a", 0.0462, 0, 0.6952], ["S", "2a", 0.3098, 0, 0.2952], ["S", "2a", 0.5638, 0, 0.2175], ["S", "2a", 0.8135, 0, 0.818]], "relaxed_in": "r²SCAN+rVV10", "starting_structure": "a calculated one, made by putting other elements into a structure from the Materials Project or the Crystallography Open Database and relaxing it with the learned potential PET-OMat"}, "ground_state": {"method": "r²SCAN+rVV10", "program": "dft", "energy_above_hull_meV_per_atom": 42, "magnetic_order": "none"}, "notes_on_the_results": {"notes": ["No permittivity is given. In r²SCAN+rVV10 the crystal has no gap, so it screens a steady field completely.", "The crystal has no gap in r²SCAN+rVV10, and a separate run found one of 0.69 eV in HSE06. Band gap in HSE06, with spin–orbit coupling: 0.68 eV, against 0.69 eV without it."]}}